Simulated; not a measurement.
{"formula": "YNiRhSn", "space_group": "F-43m", "property": "optical response and colour of a metal", "method": {"name": "r²SCAN", "program": "dft", "known_error": "In our tests on 21 metals, its reflectance near 633 nm missed the measured one by 4 percentage points in the median, but by 19 to 28 in copper, TiN and AuAl₂, and in an earlier test by 38 in VN."}, "notes": ["The spectrum is that of independent particles, without local fields or spin–orbit coupling. The free electrons' damping isn't calculated, but taken as 0.1 eV. The transitions between bands are smeared by 0.1 eV, and their lifetimes, which would smooth peaks and dips, are left out.", "A reflectance is a flat surface's at normal incidence, and the colour is that of its mirror reflection in daylight. They and ε are means over polarisations. The film is free-standing and has that mean ε, and the sunlight is AM1.5G. The sphere is far smaller than the wavelength, and a value for a range is a mean over photon energy.", "These are the figures of the magnetic order that is given, and can change much with that order. The plasma energy and colour can be far off if the moments are false. Its magnetic order, with its orbitals, has less symmetry than the structure, and so adds to any difference between polarisations. Domains, or warmth, would average that part out.", "The lowest plasmon is taken as the first energy at which ε₁ rises through zero with an ε₂ under 2, or under 5 if that zero is sharp. The strongest peak of energy loss can lie far higher. Over 8 eV ε₁ often grazes zero, so the plasmon can be many eV wide, and another zero could have counted. Its energy hasn't been tested against measurement."], "caution": "The crystal's structure or ground state is in some doubt; see the notes after the results.", "values": {"unscreened_plasma_energy_of_free_electrons_eV": 3.23, "least_unscreened_plasma_energy_over_polarisations_eV": 3.0, "lowest_plasmon_eV": 14.17, "interband_onset_eV": null, "reflectance_percent": {"450 nm": 45, "550 nm": 49, "633 nm": 49, "650 nm": 49}, "permittivity_at_633_nm": {"ε1": 1.5, "ε2": 16}, "interband_ε2": {"0.5 eV": 74, "0.75 eV": 32, "1 eV": 21, "1.25 eV": 23, "1.5 eV": 19, "2 eV": 16, "3 eV": 7.7, "5 eV": 12}, "colour_CIELAB": {"L*": 75, "a*": -2, "b*": 5, "C*": 5}, "sunlight_absorbed_by_an_opaque_piece_percent": 46, "daylight_through_a_10_nm_film_percent": 29, "absorption_of_a_small_sphere_in_water_um2_per_um3": {"400 to 700 nm": 20, "700 to 1350 nm": 6.9}, "mean_interband_ε2_from_800_to_2500_nm": 28}, "structure": {"cell": {"a": 6.542}, "sites": [["Y", "4a", 0, 0, 0], ["Ni", "4c", 0.25, 0.25, 0.25], ["Rh", "4d", 0.75, 0.75, 0.75], ["Sn", "4b", 0.5, 0.5, 0.5]], "relaxed_in": "r²SCAN", "starting_structure": "a calculated one from the Open Quantum Materials Database"}, "ground_state": {"method": "r²SCAN", "program": "dft", "energy_above_hull_meV_per_atom": 131, "magnetic_order": "antiferromagnetic"}, "notes_on_the_results": {"notes": ["The free electrons' plasma energy is 3.23 eV (3.3 at 41° from a, 3.3 at 36° from c and 3.0 at 55° from c). The mean ε₁ first rises through zero at 1.16 eV, but with an ε₂ of 20 that is too damped to count as a plasmon. The lowest zero that is sharp, or has little loss, is the plasmon at 14.17 eV.", "Up to 8 eV, the mean ε₂ of the transitions between bands has a local peak of 12 at 5.0 eV. It is already over 1 at 0.3 eV, the lowest energy that is looked at, so no onset is given. A clear window, in which it stays under 1 just above the plasmon, is looked for only where the plasmon lies under 5 eV.", "Between 0.5 and 5 eV, a small sphere of it in water absorbs with its most prominent peak at 2.91 eV, where its cross-section for each volume is 31 μm² per μm³ and ε is 0.08 + 8.3i for the polarisation that absorbs most. By 5 eV that cross-section has risen further, to 38. The sphere's plasmon needs ε₁ near −3.5 and a small ε₂.", "The remaining notes are on the crystal's structure and ground state.", "Only some starts reach its moments, and DFT often gives such a metal moments that the real one lacks, so this one's may not be real."]}, "run_times": {"this_property": ["r²SCAN single point with independent-particle optics (8 atoms, 1,728 k-points, 133 bands, k·p interpolation between the k-points, spin-polarised): 98 s on 16 vCPUs (AMD EPYC)."]}}